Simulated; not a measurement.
{"fragment": "IrO(CH2CHCHCH2)", "formula": "IrC4H6O", "face": "Ir(100)", "about": "Part of a network of reactions for the thermal atomic layer deposition of Ir on itself. The slab was cut from the crystal at rev-vdW-DF2's lattice (a = 3.859 Å), and is 7.7 Å thick, with its lowest 60% of atoms held. In rev-vdW-DF2 its surface energy is 22% above that of the lowest face that was tried, (111). In rev-vdW-DF2's tests of this slab with Cl, CO and an adatom, a finer k-mesh than the energies' moved an energy of adsorption by up to 0.009 eV (0.5%), a wider cell (where the site was the same) by 0.02 eV (0.9%), and more held layers by 0.06 eV (3.3%), where the percentages are of those energies' mean size. This face is as it was cut. A real clean Ir(100) takes on a denser, nearly hexagonal top layer, which many adsorbates undo, and which wasn't calculated.", "method": "Plane-wave PAW DFT. rev-vdW-DF2 made the structures and vibrations, from starts that learned potentials proposed, and r²SCAN+rVV10, optB88-vdW and RPBE are single points on those structures. optB88-vdW is close kin to rev-vdW-DF2, so their agreement shows little, and RPBE has no dispersion, so it binds large fragments too weakly. A star marks what is adsorbed. Each fragment is alone in its cell on a clean face, where a film that grows is crowded and rough. Energies are electronic, with no zero-point energy unless they say so. The slab is Ir80, with its lowest 48 atoms held, in a cell of 1.19 nm² by 25 Å, with a dipole correction. Its k-mesh is 2×2 shifted for structures and 3×3 shifted for energies, which are extrapolated from a Gaussian smearing of 0.2 eV. Each energy had a search for lower electronic states. rev-vdW-DF2's also tested for a magnet, and the other methods have spin only where it found one. Free molecules and solids were relaxed in rev-vdW-DF2 too, in cells and meshes of their own, and each method has one cutoff for them and the slab. Atoms count as bonded within 1.22 times the sum of their covalent radii plus 0.1 Å, and hollows of different stacking aren't told apart. Wavenumbers are with the slab held still, so by the reduced mass the stretch of a bond to one of its atoms is too low, by up to about half where that atom is much the lighter.", "search": "The learned potential PET-MAD relaxed 112 starts, which were made by docking it at random sites. It then tried 96 changes to the lowest. Another learned potential relaxed 144 more starts. DFT relaxed 6 of the proposed structures.", "known_errors": ["Against 9 binding energies of H, O and small molecules on Ru, Rh and Ir, derived from measurements, the mean absolute error was 0.33 eV (29% of the mean size) in rev-vdW-DF2, 0.49 (43%) in r²SCAN+rVV10, 0.33 (29%) in optB88-vdW and 0.29 (25%) in RPBE. In rev-vdW-DF2, all of them were too strong. RPBE's error is mostly that of NH₃ and two alkanes, which it binds too weakly or not at all. In rev-vdW-DF2, 7 differences between them of over 0.2 eV (0.61 on average) were 25% off, and 100% had the right sign. So rev-vdW-DF2 missed our pass mark (0.2 eV and 25%, with differences under 50% off and 85% right in sign). Trends between faces are barely tested. No measured case had a halogen, a precursor or a large ligand, or was on Mo or a compound.", "In all 26 whole reactions that were checked against tabulated enthalpies (of metal halides, carbonyls and RuO₄), all four methods put the way from the gaseous precursor to the film too far uphill, by a mean 1.6 to 1.9 eV a molecule (47% to 57% of the mean size). Their spread doesn't show this error, and how it's shared among the steps is unknown.", "A random 75 early fragments were searched again, about three times as hard and from another seed. In rev-vdW-DF2 that found a state over 0.1 eV lower (3% of a mean formation energy) in 6 of them, by at most 0.8 eV. The larger ones among them had had about 50 to 65 starts on PET-MAD, where later ones have 112."], "first_starts_that_became_something_else_on_PET-MAD": {"IrO(CH2CHCCH2)* + H*": 2, "IrHO(CH2CHCCH2)*": 1, "IrO(CH2CHCHCH)* + H*": 1}, "formation_energy_eV": {"reaction": "Ir(solid) + 4 CH4(g) + H2O(g) → IrO(CH2CHCHCH2)* + 6 H2(g)", "rev-vdW-DF2": 3.07, "r²SCAN+rVV10": 3.3, "optB88-vdW": 3.01, "RPBE": 4.89, "range": "1.88 eV, 53% of their mean size (0.29 eV without RPBE)", "signs": "agree"}, "in_rev-vdW-DF2": {"bonded": "Ir to 4 Ir; C to 1 Ir (×3); O to 1 Ir", "bonds_to_the_slab_Å": {"Ir1–Ir(s)": [2.52, 2.6, 2.7, 2.72], "C5–Ir(s)": [2.19], "C7–Ir(s)": [2.18], "C9–Ir(s)": [2.13], "O12–Ir(s)": [1.94]}, "own_bonds_Å": {"Ir1–C2": 2.06, "C2–C5": 1.49, "C5–C7": 1.49, "C7–C9": 1.49, "Ir1–O12": 1.88}, "bader_charge_e": -0.51, "bader_charges_e": {"Ir1": 0.44, "C2": -0.15, "C5": -0.07, "C7": -0.09, "C9": -0.11, "O12": -0.74}, "work_function_eV": {"clean": 5.81, "with_it": 5.07}, "d_band_centre_of_the_bonded_atoms_when_clean_eV": -2.02, "largest_move_of_a_slab_atom_Å": 0.21, "wavenumbers_cm-1": "73 80 117 131 145 157 169 306 352 418 454 506 531 569 621 665 691 814 901 921 1003 1024 1028 1039 1088 1143 1226 1314 1362 1388 2884 2912 2941 2954 2968 3015", "poses_and_their_eV_above_it_on_the_structures_mesh": [["Ir to 4 Ir; C to 1 Ir (×3); O to 1 Ir", 0.0], ["Ir to 4 Ir; C to 1 Ir (×2); O to 1 Ir", 0.05], ["Ir to 4 Ir; C to 1 Ir (×3)", 0.08], ["Ir to 4 Ir; C to 1 Ir (×3); O to 1 Ir", 0.12], ["Ir to 4 Ir; C to 1 Ir (×3); O to 2 Ir", 0.15]], "structure_Å": "Ir1 0.00 0.00 1.80; C2 0.87 -1.46 2.96; H3 0.10 -2.20 3.24; H4 1.22 -0.89 3.84; C5 2.00 -2.04 2.17; H6 2.96 -1.53 2.38; C7 2.15 -3.51 2.05; H8 1.42 -4.10 2.64; C9 3.56 -4.01 2.08; H10 4.27 -3.35 2.60; H11 3.64 -5.04 2.45; O12 -1.11 1.50 2.04; Ir(s) -1.32 -1.28 0.07; Ir(s) -1.41 1.62 0.13; Ir(s) 1.54 -1.30 0.15; Ir(s) 1.45 1.48 0.06; Ir(s) 1.46 -3.98 0.03; Ir(s) 4.16 -3.99 0.04"}, "doubts": ["Some of these results are doubtful; see the notes after them."], "notes_on_the_results": {"doubts": ["In DFT 1 of its 6 starts didn't stay whole, and the lowest of those became IrO* + CH2CHCHCH2*, so this minimum may be a high and short-lived one, whose energy is no guide to how strongly the face binds it."]}, "run_times": ["a search for a fragment's poses with the learned potential PET-MAD (92 atoms): 764 s on 16 vCPUs (AMD EPYC).", "relaxations with a learned potential, and not DFT (92 atoms): 26 s on one shared H100.", "rev-vdW-DF2 relaxation of a slab, 7 runs (80 to 92 atoms): 58 to 330 s each on 16 vCPUs (AMD EPYC, Intel Xeon).", "rev-vdW-DF2 single point on a slab, with a search for lower electronic states, 4 runs (80 to 92 atoms): 29 to 768 s each on 16 vCPUs (AMD EPYC, Intel Xeon).", "r²SCAN+rVV10 single point on a slab, with a search for lower electronic states, 2 runs (80 to 92 atoms): 193 to 378 s each on 16 vCPUs (AMD EPYC, Intel Xeon).", "optB88-vdW single point on a slab, with a search for lower electronic states, 2 runs (80 to 92 atoms): 49 to 106 s each on 16 vCPUs (AMD EPYC, Intel Xeon).", "RPBE single point on a slab, with a search for lower electronic states, 2 runs (80 to 92 atoms): 56 to 64 s each on 16 vCPUs (AMD EPYC, Intel Xeon).", "rev-vdW-DF2 force constants of an adsorbate by finite differences in the DFT code, 2 runs (92 atoms): 683 to 1,295 s each on 16 vCPUs (AMD EPYC, Intel Xeon)."]}